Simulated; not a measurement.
{"formula": "Ti2Mo5", "space_group": "R-3m", "property": "electric field gradients and quadrupole couplings", "method": {"name": "r²SCAN", "program": "dft", "known_error": "In our tests on 74 crystals, 83 quadrupole couplings of various elements lay typically 10% from the measured ones, and within 25% four times in five, though small ones can be far off."}, "notes": ["The gradients are for atoms at rest. Vzz is the tensor's principal value of largest size. A coupling is the size of eQVzz/h, for the isotope's tabulated quadrupole moment Q (Stone, IAEA, INDC(NDS)-0833, 2021). A site's number counts its element's sites in the structure's order."], "caution": "Some of these results are doubtful; see the notes after them.", "values": {"sites": {"Ti": {"Vzz_1e21_V_per_m2": 0.37, "asymmetry": 0.0, "Vzz_axis": "along c (along its bonds to Mo and Ti)", "isotope": "49Ti", "quadrupole_coupling_size_MHz": 2.2, "highest_NQR_line_MHz": 0.472}, "Mo1": {"Vzz_1e21_V_per_m2": 1.02, "asymmetry": 0.0, "isotope": "95Mo", "quadrupole_coupling_size_MHz": 0.544, "highest_NQR_line_MHz": 0.163}, "Mo2": {"Vzz_1e21_V_per_m2": -1.48, "asymmetry": 0.0, "isotope": "95Mo", "quadrupole_coupling_size_MHz": 0.788, "highest_NQR_line_MHz": 0.236}, "Mo3": {"Vzz_1e21_V_per_m2": -1.17, "asymmetry": 0.0, "isotope": "95Mo", "quadrupole_coupling_size_MHz": 0.623, "highest_NQR_line_MHz": 0.187}}}, "structure": {"cell": {"a": 4.44, "c": 19.21}, "sites": [["Ti", "6c", 0, 0, 0.4258], ["Mo", "3a", 0, 0, 0], ["Mo", "6c", 0, 0, 0.1464], ["Mo", "6c", 0, 0, 0.2847]], "relaxed_in": "r²SCAN", "starting_structure": "a guess, made by putting other elements into another crystal's structure, and relaxing or resizing it with learned potentials"}, "ground_state": {"method": "r²SCAN", "program": "dft", "energy_above_hull_meV_per_atom": 17, "magnetic_order": "none"}, "notes_on_the_results": {"notes": ["At Mo1, Mo2 and Mo3, a coarser mesh of k-points may change the gradient by up to a quarter, or by 0.04 × 10²¹ V/m² where it is small."]}, "run_times": {"this_property": ["r²SCAN single point with electric field gradients (7 atoms, 4,000 k-points): 12 s on 16 vCPUs (AMD EPYC).", "r²SCAN single point with electric field gradients (7 atoms, 1,568 k-points): 17 s on 4 vCPUs (AMD EPYC).", "Together these used 4.3 vCPU-minutes."]}}